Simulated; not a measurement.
{"formula": "NdGaO3", "space_group": "Pnma", "property": "the optical frequencies, with the atoms that move in each", "method": {"name": "lattice dynamics at Γ, starting from the crystal as relaxed in PBE", "program": "our DFT code", "run_in": "PBE", "as_run": ["Our DFT code calculated the vibrations at Γ by perturbation theory in PBE, for the relaxed crystal."], "in_general": "The harmonic frequencies at the zone centre of the primitive cell are calculated in the ground state's own method and magnetic order, for a metal or an insulator. They leave out the longitudinal shift, anharmonicity and the rest of the zone, so they can't show that a crystal is stable. Against 15 or more crystals' measurements, r²SCAN's and HSE06's highest frequency was typically 2 or 3% off, more if soft. Our DFT code gives the force constants, or VASP the forces on displaced atoms, from which our own scripts take them. The scripts impose the crystal's symmetry and the acoustic sum rule, and find the modes.", "caveats": ["Our PAW files hold the 4f electrons of Nd in the core, as those of a trivalent ion, so its 4f moments and levels are left out unless a method treats that shell by name."]}, "notes": ["Our DFT code calculated the vibrations at Γ by perturbation theory in PBE, for the relaxed crystal."], "values": {"lowest_optical_vibration_at_Γ_in_cm⁻¹": 89, "highest_vibration_at_Γ_without_the_longitudinal_shift_in_cm⁻¹": 632}, "structure": {"cell": {"a": 5.619, "b": 7.802, "c": 5.47}, "sites": [["Nd", "4c", 0.0524, 0.25, 0.4868], ["Ga", "4a", 0, 0, 0], ["O", "4c", 0.4776, 0.25, 0.5868], ["O", "8d", 0.2067, 0.5464, 0.7082]], "relaxed_in": "PBE", "starting_structure": "a measured one from the Crystallography Open Database"}, "notes_on_the_results": {"notes": ["Optical vibrations at Γ in cm⁻¹, each with the element that has the largest share of its kinetic energy: 89 (86% Nd), 99 (93% Nd), 108 (98% Nd), 109 (75% Nd), 112 (74% Nd), 138 (98% Nd), 142 (90% Nd), 152 (83% Ga), 153 (99% Nd), 157 (75% Ga), 160 (90% Nd), 166 (42% Nd), 169 (38% Ga), 173 (52% Ga), 178 (96% Ga), 210 (97% O), 222 (66% Ga), 229 (87% O), 230 (68% Ga), 239 (59% O), 245 (58% Ga), 248 (99% O), 262 (55% O), 269 (51% O), 272 (42% O), 273 (79% Ga), 278 (68% Ga), 286 (99% O), 293 (74% Ga), 308 (71% O), 310 (98% O), 321 (97% O), 323 (87% O), 329 (87% O), 336 (98% O), 343 (91% O), 346 (98% O), 349 (100% O), 354 (98% O), 361 (100% O), 365 (87% O), 410 (89% O), 438 (99% O), 440 (100% O), 449 (97% O), 451 (100% O), 492 (97% O), 497 (100% O), 497 (97% O), 500 (92% O), 519 (94% O), 520 (98% O), 529 (98% O), 546 (98% O), 575 (97% O), 609 (100% O), 632 (100% O). In a polar crystal these are the transverse frequencies.", "Each element's frequency in cm⁻¹, if one of its atoms moved in every primitive cell, all in step, with the other atoms held, as a root mean square over sites and directions: Nd 146, Ga 234 and O 403. The root mean square of all the frequencies at Γ, with the three acoustic ones as zero, is 335 cm⁻¹."]}, "run_times": {"this_calculation": ["Our DFT code, PBE DFPT Γ-point phonons with their ground state (20 atoms, 36 k-points): 1.7 min on 16 vCPUs (Intel Xeon)."]}}